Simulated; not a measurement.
{"formula": "CrTa2O6", "space_group": "P2_1/c", "property": "electric field gradients and quadrupole couplings", "method": {"name": "r²SCAN+U (U = 1 eV on Cr)", "program": "dft", "known_error": "In our tests on 74 crystals, none a known magnet or with a U, 83 quadrupole couplings lay typically 10% from the measured ones, but small ones can be far off, and in four salts with nearly degenerate d orbitals Fe's Mössbauer splittings were mostly 1.6 to 3 times too large."}, "notes": ["The gradients are for atoms at rest. Vzz is the tensor's principal value of largest size. A coupling is the size of eQVzz/h, for the isotope's tabulated quadrupole moment Q (Stone, IAEA, INDC(NDS)-0833, 2021). A site's number counts its element's sites in the structure's order.", "Spin–orbit coupling is left out, which can move the gradients at and beside Ta. In our tests it moved some heavy elements' by next to nothing, and Bi's in Bi₂Se₃ by over half.", "The gradients are those of the magnetic state, whose order, uneven filling of the orbitals or slight distortion can give a site a gradient or an asymmetry that the structure's symmetry forbids. Where it makes a site's atoms differ, the largest is given. An NQR line leaves out the hyperfine field of that order, which would split it.", "The remaining notes are on the crystal's structure and ground state.", "In our tests on oxides, the gap in r²SCAN with a U missed measured ones by 0.5 eV on average, and was about as often too wide as too narrow.", "r²SCAN+U can choose the wrong magnetic order, or give one to a crystal that really has none."], "caution": "The crystal's structure or ground state is in some doubt; see the notes after the results.", "values": {"sites": {"Cr": {"Vzz_1e21_V_per_m2": 6.48, "asymmetry": 0.69, "isotope": "53Cr", "quadrupole_coupling_size_MHz": 23.5, "highest_NQR_line_MHz": 12.7}, "Ta": {"Vzz_1e21_V_per_m2": 11.5, "asymmetry": 0.29, "isotope": "181Ta", "quadrupole_coupling_size_MHz": 879, "highest_NQR_line_MHz": 187}, "O1": {"Vzz_1e21_V_per_m2": -3.76, "asymmetry": 0.51, "Vzz_axis": "at 89° to its shortest bond (to Ta)", "isotope": "17O", "quadrupole_coupling_size_MHz": 2.33, "highest_NQR_line_MHz": 0.668}, "O2": {"Vzz_1e21_V_per_m2": 2.52, "asymmetry": 0.66, "Vzz_axis": "towards a neighbouring Cr", "isotope": "17O", "quadrupole_coupling_size_MHz": 1.56, "highest_NQR_line_MHz": 0.437}, "O3": {"Vzz_1e21_V_per_m2": -3.04, "asymmetry": 0.66, "Vzz_axis": "at 89° to its shortest bond (to Ta)", "isotope": "17O", "quadrupole_coupling_size_MHz": 1.88, "highest_NQR_line_MHz": 0.527}}}, "structure": {"cell": {"a": 4.748, "b": 4.756, "c": 10.319, "beta": 116.14}, "sites": [["Cr", "2a", 0, 0, 0], ["Ta", "4e", 0.3322, 0.0163, 0.3326], ["O", "4e", 0.0266, 0.1867, 0.8264], ["O", "4e", 0.3103, 0.6893, 0.9989], ["O", "4e", 0.3913, 0.226, 0.1839]], "relaxed_in": "r²SCAN+U (U = 1 eV on Cr)", "starting_structure": "a calculated one from the Materials Project"}, "ground_state": {"method": "r²SCAN+U", "program": "dft", "energy_above_hull_meV_per_atom": 22, "magnetic_order": "antiferromagnetic"}, "notes_on_the_results": {"notes": ["By Löwdin's projections, O1's p orbital along the axis of Vzz holds 1.73 electrons, and the two across it 1.65 each on average; O2's p orbital along the axis of Vzz holds 1.63 electrons, and the two across it 1.68 each on average; O3's p orbital along the axis of Vzz holds 1.70 electrons, and the two across it 1.64 each on average. These counts move charge from anions to cations, so they compare only between sites with like neighbours, and to about 0.03 electron. In our tests an imbalance of under 0.2 electron followed the gradient poorly.", "The remaining notes are on the crystal's structure and ground state.", "The lowest calculated mixture of competing phases rests on the fitted energy of Cr, with which that metal's compounds are usually off by 0.1 eV for each of its atoms, and seldom by over 0.3. Alloys and other metal-rich compounds of Cr are left out in r²SCAN+U, and one of them might lower the mixture.", "The electrons with a U may settle in several states, and this is the lowest that a search found in this cell."]}, "run_times": {"this_property": ["r²SCAN+U single point with electric field gradients (18 atoms, 180 k-points, spin-polarised): 22 s on 16 vCPUs (AMD EPYC).", "r²SCAN+U single point (18 atoms, 180 k-points, spin-polarised): 36 s on 16 vCPUs (AMD EPYC).", "Together these used 15 vCPU-minutes."]}}